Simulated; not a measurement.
{"formula": "Y3Ni8Ir", "space_group": "R-3m", "property": "relaxed structure and formation energy", "method": {"name": "r²SCAN", "program": "dft", "known_error": "On magnetic metals in our tests, it missed measured formation enthalpies by 0.08 eV per atom and volumes by 2% on average. Its competing phases and elements may have used any of our builds. Put on one zero, their energies agreed within 0.13 meV per atom in nine of ten, but about one magnetic run in fifty ended in another state."}, "notes": ["A learned potential took the relaxation's first steps, and DFT finished it. No distortion of lower symmetry was looked for, except any that an order of spins or orbitals brings, so the crystal may be unstable against one.", "The values with spin–orbit coupling rest on a further run, with no atom moved and the spins started along c. All the others leave it out.", "The hull is built from a list of measured and predicted phases of these elements, in the same method. Most of those were relaxed by a learned potential and then loosely by DFT, which in a few left the potential's cell as it was.", "In our tests the cohesive energies of 22 transition metals missed by 0.4 eV per atom on average, and a compound carries its elements' errors in proportion.", "The states at the Fermi level are averaged over about 0.1 eV.", "A label such as Y1 counts that element's sites, in the structure's order.", "The formation energy is relative to hcp Y (ferromagnetic in r²SCAN, unlike the real metal; the moments lower that metal by about 40 meV per Y atom), ferromagnetic fcc Ni and fcc Ir.", "Our list of phases has no other structure of this formula, so none was compared."], "caution": "Some of these results are doubtful; see the notes after them.", "values": {"formation_energy_eV_per_atom": -0.423, "energy_above_hull_meV_per_atom": 0, "cohesive_energy_eV_per_atom": 5.15, "band_gap_eV": 0.0, "states_at_fermi_level_per_eV_per_atom": 0.75, "unenhanced_sommerfeld_coefficient_mJ_per_K2_per_mol_of_atoms": 1.77, "density_g_per_cm3": 8.86, "volume_Å3_per_atom": 14.5, "magnetic_order": "ferromagnetic", "kind_of_order_is_decided_in_this_method": false, "net_moment_μB_per_formula_unit": 2.22, "formation_energy_with_spin_orbit_eV_per_atom": -0.422, "band_gap_with_spin_orbit_eV": 0.0, "states_at_fermi_level_with_spin_orbit_per_eV_per_atom": 0.75, "dimensions_of_bonding": 3, "is_polar": false, "nearest_neighbours_Å": {"Ni–Ni": 2.41, "Ni–Ir": 2.6, "Y–Ni": 2.85}, "neighbours": {"Y1": "18 Ni (6 at 2.85 and 12 at 3.15 Å) and 2 Y at 3.41 Å", "Y2": "9 Ni (6 at 2.87 and 3 at 3.21 Å), 3 Ir at 2.94 Å and 4 Y (3 at 3.18 and 1 at 3.41 Å)", "Ni1": "9 Ni (3 at 2.41, 3 at 2.42 and 3 at 2.85 Å) and 3 Y at 2.85 Å", "Ni2": "6 Ni at 2.41 to 2.48 Å, 1 Ir at 2.60 Å and 5 Y (2 at 2.87, 2 at 3.15 and 1 at 3.21 Å) [icosahedron]", "Ir": "6 Ni at 2.60 Å and 6 Y at 2.94 Å [icosahedron]"}, "lowest_mixture_of_other_formulas": [{"formula": "Y2Ni7", "space_group": "R-3m", "share_of_atoms": 0.75, "formation_energy_eV_per_atom": -0.335, "structure_is_from": "the Materials Project"}, {"formula": "YNiIr", "space_group": "Imma", "share_of_atoms": 0.25, "formation_energy_eV_per_atom": -0.673, "structure_is_from": "Alexandria"}], "energy_above_that_mixture_meV_per_atom": -3}, "structure": {"cell": {"a": 4.935, "c": 24.754}, "sites": [["Y", "3a", 0, 0, 0], ["Y", "6c", 0, 0, 0.1379], ["Ni", "6c", 0, 0, 0.3333], ["Ni", "18h", 0.1656, 0.8344, 0.2544], ["Ir", "3b", 0, 0, 0.5]], "relaxed_in": "r²SCAN", "before_relaxation": {"source": "a guess, made by putting other elements into another crystal's structure, and relaxing or resizing it with learned potentials", "space_group": "R-3m", "cell": {"a": 4.932, "c": 24.733}, "sites": [["Y", "3a", 0, 0, 0], ["Y", "6c", 0, 0, 0.1376], ["Ni", "6c", 0, 0, 0.3332], ["Ni", "18h", 0.1659, 0.8341, 0.2544], ["Ir", "3b", 0, 0, 0.5]]}}, "notes_on_the_results": {"notes": ["The relaxed crystal is itself among the listed phases, one built by analogy with a form of Y₃CoNi₈.", "The magnetic order is undecided, since the lowest states are too close to rank with confidence. DFT often gives a metal weak moments that the real one lacks, so this one's may not be real."]}, "run_times": {"relaxation_and_ground_state": ["The learned potential PET-OMat, first guess at the structure, which DFT may not use (12 atoms): 7 s on 4 vCPUs (Intel Xeon).", "r²SCAN single point, 7 runs (12 atoms): from 9 s (196 k-points, light settings) to 41 s (196 k-points, spin-polarised, light settings) on 4 vCPUs (AMD EPYC), summing to 2.6 min.", "r²SCAN single point, 18 runs (spin-polarised): from 12 s to 46 s (both of those: 12 atoms, 196 k-points, light settings) on 16 vCPUs, summing to 7.1 min.", "r²SCAN relaxation, 2 runs (256 k-points, spin-polarised): 18 s (12 atoms, 5 steps) and 57 s (24 atoms, 4 steps) on 16 vCPUs (AMD EPYC).", "r²SCAN single point, 2 runs (12 atoms, 196 k-points, spin-polarised, light settings): 3.3 to 4.0 min each on 4 vCPUs (AMD EPYC).", "r²SCAN single point, 12 runs (spin-polarised, light settings): from 28 s (24 atoms, 98 k-points) to 7.3 min (24 atoms, 128 k-points) on 16 vCPUs, summing to 41 min.", "r²SCAN single point with band energies (12 atoms, 512 k-points, bands at 150 k-points, spin-polarised): 30 s on 16 vCPUs (AMD EPYC).", "r²SCAN single point with density of states (12 atoms, 108 k-points, 864-point k-mesh for the density of states, spin-polarised): 15 s on 16 vCPUs (AMD EPYC).", "r²SCAN+SOC single point with density of states (12 atoms, 108 k-points, 864-point k-mesh for the density of states): 50 s on 16 vCPUs (AMD EPYC).", "Together these used 14 vCPU-hours."]}}